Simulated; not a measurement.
{"formula": "Ag2Sb", "space_group": "C2/m", "property": "orbital make-up of the electronic states", "method": {"name": "r²SCAN, with Löwdin's projections of the states", "program": "our DFT code", "known_error": "In our tests on 61 crystals, our DFT code and VASP agreed within 0.05 eV on a centre and 1 point on a share nine times in ten, but another choice of orbitals often changes a share by 10 to 60% of itself, and typically moves a centre by 0.1 eV, or by 0.3 for an early metal's d and 0.7 for a metal's p."}, "notes": ["Our DFT code projects the states on free atoms' orbitals, made orthogonal by Löwdin's method, and our own script averages over energy, so counts and shares are approximate.", "A shell's centre is the mean energy of the middle 80% of its filled states, over all its element's atoms, and its marks are the means around their 10% and 90% points. Its count includes its share of the bonds, so a formally empty shell has one too.", "Energies are from the Fermi level, and states are counted down to −12 eV, or −17 for Sb 5s and Sb 5p. A shell may have gaps between its marks, so its centre is a mean and needn't be a level. Weight in a distant band can pull a mark far out, and the centre too.", "Densities of states are of both spins, and are converged to about 5%, except beside narrow peaks and in dips. Those at the Fermi level are averaged over about 0.1 eV, so beside a steep edge they take in its tail.", "The rest of the states lies in shells that aren't named, such as most elements' outer s, or in no orbital, as between the atoms. Most metals' empty p shells aren't projected on, so their neighbours' counts and shares take in part of that weight.", "These states are calculated without spin–orbit coupling, which would split Sb 5p."], "values": {"filled_shells": {"Ag 4d": {"electrons_per_atom": 9.9, "centre_eV": -4.95, "lower_mark_eV": -6.1, "upper_mark_eV": -3.8}, "Sb 5s": {"electrons_per_atom": 1.8, "centre_eV": -9.26, "lower_mark_eV": -11.5, "upper_mark_eV": -3.0}, "Sb 5p": {"electrons_per_atom": 3.6, "centre_eV": -3.35, "lower_mark_eV": -6.9, "upper_mark_eV": -0.6}}, "states_at_the_fermi_level_per_eV_per_atom": 0.33, "mean_states_per_eV_per_atom_in_ranges_from_the_fermi_level": {"−1.5 to 0 eV": 0.34, "−0.3 to 0 eV": 0.31, "0 to 0.3 eV": 0.33, "0 to 1.5 eV": 0.29}, "shares_at_the_fermi_level_percent": {"Sb 5p": 63, "Ag 4d": 11, "Sb 5s": 4, "the rest": 22}, "states_at_the_fermi_level_per_eV_per_atom_of_its_element": {"Ag 4d": 0.057, "Sb 5s": 0.039, "Sb 5p": 0.63}}, "structure": {"cell": {"a": 11.309, "b": 3.112, "c": 7.609, "beta": 112.43}, "sites": [["Ag", "4i", 0.0536, 0, 0.2793], ["Ag", "4i", 0.3657, 0, 0.9798], ["Sb", "4i", 0.332, 0, 0.3373]], "relaxed_in": "r²SCAN", "starting_structure": "a calculated one from the Alexandria database"}, "ground_state": {"method": "r²SCAN", "program": "our DFT code", "energy_above_hull_meV_per_atom": 102, "magnetic_order": "none"}, "notes_on_the_results": {"notes": ["Within 1.5 eV of the Fermi level the density of states, per eV and atom and averaged over about 0.1 eV, is highest (0.43) at −1.20 eV. Within 1.5 eV of the Fermi level it is lowest (0.22) at +0.90 eV.", "The remaining notes are on the crystal's structure and ground state.", "Another structure of this formula, one built by analogy in space group P4/nmm, lies 44 meV per atom below the crystal."]}, "run_times": {"this_property": ["Our DFT code, r²SCAN single point with density of states (6 atoms, 720 k-points, 4,840-point k-mesh for the density of states): 37 s on 16 vCPUs (AMD EPYC)."]}}